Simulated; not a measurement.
{"formula": "BeCdSn2As4", "space_group": "I-4", "property": "Bader charges", "method": {"name": "r²SCAN+rVV10, with Bader's analysis of the density", "program": "our DFT code", "known_error": "In our tests on over 100 crystals, our DFT code's and VASP's mean charges of an element differed by 0.01 e in the median, and by about 0.3 e at most, in perchlorates, where our DFT code's match a calculation with all the electrons."}, "notes": ["A Bader charge is not an oxidation state: in a salt it's usually smaller, and in an alloy it also counts how the atoms share the space.", "Our own script averages the atoms' charges, and gives any maximum of the density on a bond between two like atoms of a non-metal or metalloid to those atoms.", "The values leave out spin–orbit coupling.", "The remaining notes are on the crystal's structure and ground state.", "With spin–orbit coupling a gap in r²SCAN+rVV10 is usually too narrow, so it needn't be nearer the real one than the gap without."], "caution": "The crystal's structure or ground state is in some doubt; see the notes after the results.", "structure": {"cell": {"a": 5.817, "c": 11.733}, "sites": [["Be", "2a", 0, 0, 0], ["Cd", "2c", 0, 0.5, 0.25], ["Sn", "2b", 0, 0, 0.5], ["Sn", "2d", 0, 0.5, 0.75], ["As", "8g", 0.2238, 0.2248, 0.8854]], "relaxed_in": "r²SCAN+rVV10", "starting_structure": "a calculated one from the Open Quantum Materials Database"}, "values": {"mean_charges_e": {"Be": 1.57, "Cd": 0.52, "Sn": 0.82, "As": -0.93}, "mean_basin_volumes_Å3": {"Be": 2.8, "Cd": 22.3, "Sn": 24.6, "As": 31.1}}, "ground_state": {"method": "r²SCAN+rVV10", "program": "our DFT code", "energy_above_hull_meV_per_atom": 22, "magnetic_order": "none"}, "notes_on_the_results": {"notes": ["The remaining notes are on the crystal's structure and ground state.", "In r²SCAN+rVV10, a gap as narrow as this crystal's is often half the real one, or less."]}, "run_times": {"this_property": ["Our DFT code, r²SCAN+rVV10 single point with Bader charges (8 atoms, 200 k-points): 38 s on 4 vCPUs (AMD EPYC)."]}}